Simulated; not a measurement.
{"material": "amorphous Si₃₆As₂₄Te₄₀", "family": "selector and phase-change alloys", "design": {"base": "Te", "second": "As", "second_percent": 24, "third": "Si", "third_percent": 36, "fourth": null, "fourth_percent": 0}, "nominal_atomic_percent": {"As": 24.0, "Si": 36.0, "Te": 40.0}, "method": "A learned potential (a NEP) cooled 6 melts of about 100 atoms (starting temperature 1200 K) at 0.7 K/ps, under 0.3 GPa, and another, PET-MAD, annealed them. r²SCAN+rVV10 then relaxed each glass's atoms and volume at 0 K. The melts were cooled under a load, which was chosen to bring six trial glasses near their measured densities. So fast a quench leaves more disorder than a real glass has, and the composition may really crystallise or unmix. VASP then calculated the cells in r²SCAN+rVV10 at one k-point, without spin. A cell counts as relaxed if no force is over 0.15 eV/Å. A learned potential proposes how the ions follow a strain or a field, and directions in which it slides are pinned. That can leave one cell's modulus a fifth too high. The moduli are Voigt's averages, an upper bound. Neighbours are counted within 0.4 Å of the sum of their covalent radii but not across four-membered rings, and their means are over the atoms. The mean bond length averages each kind of bond's median. The formation energy is from the elements' crystals and molecules, whose runs had their own cutoff and k-meshes, with no correction. The electrons' responses are plain r²SCAN's. The spectrum is of independent electrons on a finer mesh, with the empty bands raised by HSE06's shift. Tauc's line is fitted where α is 100,000 to 400,000 per cm. The index is at 1550 nm, from that spectrum alone. The index leaves out the defects' absorption, below the Tauc gap or under 0.25 eV in r²SCAN. A nearly gapless cell's index can be a fifth from the others'.", "check_against_measurements": {"summary": "Against measurements on chalcogenide films and glasses, this method's mean error, and its root-mean-square error in a change, were: density 3% low and 4% (32 cases, and 1 with no value); Young's modulus 14% low and 20% (32 cases); index 7% high and 11% (18 cases); dielectric constant κ 4% high and 24% (8 cases, and 2 with no value); Tauc gap 22% low and 29% (27 cases). Over amorphous materials of all sorts, they were 1% high and 2% for 50 bond lengths, and 1% high and 13% for 53 coordination numbers. Between like materials the Tauc gap did no better than predicting no change. There were too few cases to judge dielectric constant κ. No formation energy or thermal conductivity was compared.", "properties": {"density": {"bar": "met", "least_change_taken_as_resolved": "10%"}, "Young's modulus": {"bar": "missed, with an error in a change of 20%, against a bar of 13% and 44% for predicting no change", "least_change_taken_as_resolved": "22%"}, "refractive index": {"bar": "missed, with an error in a change of 11%, against a bar of 3.5% and 22% for predicting no change", "least_change_taken_as_resolved": "13%"}, "mean bond length": {"bar": "missed, with an error in a change of 2.7% among films, against a bar of 2% and 22% for predicting no change", "least_change_taken_as_resolved": "4%"}, "mean coordination number": {"bar": "missed, with an error in a change of 13% (15% among films), against a bar of 10% and 69% for predicting no change", "least_change_taken_as_resolved": "17%"}}, "failed": {"Tauc gap, between like materials": "an error in a change of 29%, against a bar of 9% and 24% for predicting no change"}}, "remarks": ["Tauc's line is fitted to the cells' mean r²SCAN spectrum of independent electrons, raised by that much, where α is 100,000 to 400,000 cm⁻¹."], "density_g_per_cm3": {"mean": 4.28, "standard_error": 0.035, "cells": 6}, "youngs_modulus_gpa": {"mean": 26.647, "standard_error": 0.528, "cells": 6}, "refractive_index": {"mean": 3.236, "standard_error": 0.044, "cells": 4}, "static_dielectric_constant": {"mean": 12.346, "standard_error": 0.496, "cells": 4}, "tauc_gap_ev": {"mean": 1.067, "standard_error": 0.066, "cells": 4}, "mean_coordination": {"mean": 2.967, "standard_error": 0.007, "cells": 6}, "mean_bond_length_angstrom": {"mean": 2.486, "standard_error": 0.002, "cells": 6}, "formation_energy_ev_per_atom": {"mean": 0.046, "standard_error": 0.003, "cells": 6}, "reuss_lower_bound_on_youngs_modulus_gpa": 24.958, "neighbours": {"As": {"As": {"number": 0.472, "median_distance_angstrom": 2.498}, "Si": {"number": 1.979, "median_distance_angstrom": 2.4}, "Te": {"number": 0.514, "median_distance_angstrom": 2.646}}, "Si": {"As": {"number": 1.319, "median_distance_angstrom": 2.4}, "Si": {"number": 0.926, "median_distance_angstrom": 2.357}, "Te": {"number": 1.755, "median_distance_angstrom": 2.539}}, "Te": {"As": {"number": 0.308, "median_distance_angstrom": 2.646}, "Si": {"number": 1.579, "median_distance_angstrom": 2.539}, "Te": {"number": 0.15, "median_distance_angstrom": 2.781}}}, "spectrum": {"note": "Near and below the gap it includes the defect states that so fast a quench leaves.", "photon_energy_ev": [0.1, 0.6, 1.1, 1.6, 2.1, 2.6, 3.1, 3.6, 4.1], "epsilon_2": [0.0, 0.32, 1.668, 2.826, 4.931, 7.02, 8.521, 10.132, 11.514]}, "notes_on_the_results": {"remarks": ["HSE06's highest filled and lowest empty levels at Γ, which may be a defect's, lie 0.62, 0.87, 0.94, 0.96 eV apart in the cells. It puts the six levels on each side of the gap 0.39 eV further apart, on average, than r²SCAN does.", "The cells' own indices are 3.250, 3.280, 3.303, 3.106, and those cells' mean density is 4.249 g/cm³."]}, "run_times": ["melt and quench on a learned NEP in LAMMPS, and an anneal on PET-MAD-S 1.6, 6 runs (100 atoms): 1,244 to 1,282 s each on 4 vCPUs (AMD EPYC).", "r²SCAN+rVV10 relaxation in VASP, 6 runs (100 atoms): 440 to 1,298 s each on 16 vCPUs (AMD EPYC, Intel Xeon).", "r²SCAN response to a field in VASP, 4 runs (100 atoms): 1,443 to 2,511 s each on 16 vCPUs (AMD EPYC, Intel Xeon).", "r²SCAN+rVV10 force constants in VASP, 4 runs (100 atoms): 415 to 623 s each on 16 vCPUs (AMD EPYC).", "r²SCAN+rVV10 elastic constants in VASP, 6 runs (100 atoms): 629 to 1,139 s each on 16 vCPUs (AMD EPYC, Intel Xeon).", "HSE06 levels in VASP, 4 runs (100 atoms): 134 to 195 s each on 16 vCPUs (AMD EPYC).", "r²SCAN optical spectrum in VASP, 4 runs (100 atoms): 421 to 672 s each on 16 vCPUs (AMD EPYC, Intel Xeon)."]}